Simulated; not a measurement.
{"material": "amorphous Sb₁₃Ge₉S₇₈", "family": "infrared chalcogenide glasses", "design": {"base": "S", "second": "Sb", "second_percent": 13, "third": "Ge", "third_percent": 9, "fourth": null, "fourth_percent": 0}, "nominal_atomic_percent": {"Ge": 9.0, "S": 78.0, "Sb": 13.0}, "method": "One cell of this glass, which learned potentials quenched from the melt and DFT then relaxed. One cell's values scatter about the glass's. The melts were cooled under a load, which was chosen to bring six trial glasses near their measured densities. So fast a quench leaves more disorder than a real glass has, and the composition may really crystallise or unmix. The cells were relaxed in r²SCAN+rVV10 at one k-point, without spin, first by VASP and then more tightly by our DFT code, which moved this cell's atoms by up to 1.62 Å. The density, the neighbours, the spectrum and HSE06's levels are our DFT code's, of the cells as it left them. The moduli, the formation energy and any dielectric constant are VASP's, of the cells as VASP had left them. A cell counts as relaxed if no force is over 0.15 eV/Å. A learned potential proposes how the ions follow a strain or a field, and directions in which it slides are pinned. That can leave one cell's modulus a fifth too high. The moduli are Voigt's averages, an upper bound. Neighbours are counted within 0.4 Å of the sum of their covalent radii but not across four-membered rings, and their means are over the atoms. The mean bond length averages each kind of bond's median. The formation energy is from the elements' crystals and molecules, whose runs had their own cutoff and k-meshes, with no correction. The electrons' responses are plain r²SCAN's. The spectrum is our DFT code's, of independent electrons on a 2×2×2 mesh, with the empty bands raised by HSE06's shift. Tauc's line is fitted where α is 100,000 to 400,000 per cm. The index is at 1550 nm, from that spectrum alone. The index leaves out the defects' absorption, below the Tauc gap or under 0.25 eV in r²SCAN. From that cut up to the foot of the range of Tauc's fit, or to 0.2 eV above the cut if that is higher, ε₂ is capped by a curve of Tauc's form, (1 − cut/E)², which is scaled to meet the spectrum there, so that ε₂ falls to zero with no step. That shape is a choice. The cut, and the share of ε₂ that the cap keeps, are the whole glass's. A nearly gapless cell's index can be a fifth from the others'.", "check_against_measurements": {"summary": "Against measurements on chalcogenide films and glasses, this method's mean error, and its root-mean-square error in a change, were: density 3% low and 4% (32 cases, and 1 with no value); Young's modulus 14% low and 20% (32 cases); index 7% high and 11% (18 cases); dielectric constant κ 4% high and 24% (8 cases, and 2 with no value); Tauc gap 22% low and 29% (27 cases). Over amorphous materials of all sorts, they were 1% high and 2% for 50 bond lengths, and 1% high and 13% for 53 coordination numbers. Between like materials the Tauc gap did no better than predicting no change. There were too few cases to judge dielectric constant κ. No formation energy or thermal conductivity was compared. The check didn't have the cap on the spectrum, or our DFT code's relaxation, spectra and levels, so the errors with those are untested.", "properties": {"density": {"bar": "met", "least_change_taken_as_resolved": "10%"}, "Young's modulus": {"bar": "missed, with an error in a change of 20%, against a bar of 13% and 44% for predicting no change", "least_change_taken_as_resolved": "22%"}, "refractive index": {"bar": "missed, with an error in a change of 11%, against a bar of 3.5% and 22% for predicting no change", "least_change_taken_as_resolved": "13%"}, "mean bond length": {"bar": "missed, with an error in a change of 2.7% among films, against a bar of 2% and 22% for predicting no change", "least_change_taken_as_resolved": "4%"}, "mean coordination number": {"bar": "missed, with an error in a change of 13% (15% among films), against a bar of 10% and 69% for predicting no change", "least_change_taken_as_resolved": "17%"}}, "failed": {"Tauc gap, between like materials": "an error in a change of 29%, against a bar of 9% and 24% for predicting no change"}}, "atoms_in_the_cell": {"Ge": 9, "S": 80, "Sb": 14}, "density_g_per_cm3": 2.886, "youngs_modulus_gpa": null, "mean_coordination": 2.35, "mean_bond_length_angstrom": 2.28, "formation_energy_ev_per_atom": -0.074, "refractive_index": 2.287, "tauc_gap_ev": 2.043, "bulk_modulus_gpa": null, "shear_modulus_gpa": null, "hse06_gap_between_levels_at_gamma_ev": 0.449, "failures": ["It gave no response to a field. As VASP had left it, its ε∞ was very uneven or far too large, as a level in the gap can make it, and is left out."], "structure_from_the_learned_potential": {"cubic_cell_side_angstrom": 13.954, "positions_angstrom": {"Ge": [[4.419, 6.395, 13.734], [11.161, 4.188, 5.586], [10.796, 6.434, 2.823], [12.549, 5.206, 0.048], [2.061, 2.551, 4.177], [6.136, 7.987, 7.725], [8.485, 12.005, 8.499], [4.005, 7.142, 5.855], [10.172, 5.425, 8.487]], "S": [[2.384, 6.204, 1.206], [8.877, 1.134, 7.333], [2.348, 9.363, 10.169], [5.594, 5.947, 6.93], [10.695, 7.804, 4.542], [2.696, 2.367, 2.02], [8.63, 6.309, 9.773], [5.63, 8.282, 9.851], [11.818, 13.165, 3.382], [2.114, 10.183, 4.577], [0.259, 10.854, 5.067], [1.053, 0.676, 4.782], [7.487, 9.422, 3.792], [9.207, 0.114, 9.108], [4.26, 12.68, 1.285], [5.387, 2.63, 12.218], [0.776, 8.336, 9.497], [10.1, 9.882, 1.221], [0.17, 12.73, 7.67], [10.089, 11.067, 7.172], [6.855, 1.27, 7.048], [8.815, 1.401, 12.65], [4.589, 11.339, 2.824], [0.588, 0.056, 13.93], [1.164, 9.101, 13.316], [10.209, 13.089, 4.59], [4.665, 1.418, 13.687], [7.678, 12.064, 13.523], [3.337, 5.892, 11.86], [6.602, 6.505, 12.686], [7.221, 3.736, 3.663], [3.489, 3.754, 8.47], [10.847, 4.266, 3.391], [4.213, 8.518, 0.55], [3.432, 11.819, 4.444], [10.738, 4.011, 13.745], [11.727, 6.829, 7.709], [0.181, 3.673, 0.09], [12.755, 5.428, 6.606], [13.501, 9.819, 12.533], [12.873, 12.526, 9.263], [12.618, 6.829, 1.619], [5.979, 1.46, 1.343], [0.498, 5.049, 9.523], [7.298, 3.092, 9.702], [7.981, 1.879, 3.837], [4.487, 11.033, 12.415], [6.485, 13.454, 6.049], [13.007, 6.449, 12.114], [9.235, 4.657, 6.597], [1.849, 11.347, 10.435], [11.723, 2.062, 5.879], [9.246, 1.52, 2.187], [0.597, 12.981, 1.734], [4.635, 9.159, 6.547], [4.408, 7.18, 3.644], [1.091, 9.631, 1.508], [11.054, 8.655, 10.727], [6.409, 12.096, 7.576], [11.069, 12.674, 6.436], [0.403, 3.979, 4.25], [13.651, 11.046, 1.626], [10.969, 3.782, 9.73], [10.741, 12.196, 11.989], [8.858, 6.441, 1.719], [5.564, 9.781, 13.636], [1.964, 6.465, 6.265], [11.842, 8.131, 12.438], [4.057, 3.046, 5.056], [0.221, 10.705, 7.133], [5.646, 4.923, 0.98], [2.804, 12.376, 8.86], [12.183, 1.467, 11.596], [0.354, 1.658, 8.722], [11.212, 12.732, 13.912], [8.252, 8.437, 7.181], [3.129, 11.872, 13.748], [7.837, 10.689, 10.114], [3.062, 5.694, 3.014], [3.589, 0.05, 9.539]], "Sb": [[4.765, 3.423, 2.699], [12.519, 1.728, 0.079], [0.143, 0.276, 10.706], [13.016, 1.786, 3.804], [8.99, 4.219, 11.149], [8.082, 2.929, 0.492], [5.511, 5.902, 10.589], [7.949, 8.71, 1.506], [8.262, 7.363, 4.93], [9.06, 10.37, 12.275], [6.938, 1.085, 11.025], [9.227, 12.233, 1.42], [1.852, 3.088, 10.086], [2.483, 6.149, 8.698]]}}, "structure_relaxed_by_dft": {"cubic_cell_side_angstrom": 14.149, "positions_angstrom": {"Ge": [[5.026, 6.687, 13.697], [11.205, 4.272, 5.756], [10.948, 6.442, 2.883], [12.823, 5.053, 0.336], [2.047, 2.521, 4.158], [6.283, 8.125, 7.695], [8.723, 11.872, 8.479], [4.116, 7.245, 5.841], [10.416, 5.611, 8.625]], "S": [[2.424, 6.259, 1.278], [8.352, 0.727, 7.255], [2.477, 9.919, 10.128], [5.694, 6.071, 6.972], [10.766, 7.88, 4.529], [2.718, 2.352, 2.033], [8.933, 6.429, 10.046], [5.953, 8.519, 9.836], [11.855, 13.75, 3.196], [2.128, 10.474, 4.944], [0.167, 11.036, 5.241], [0.915, 0.704, 4.743], [7.405, 9.252, 3.757], [9.279, 14.013, 8.905], [4.057, 12.999, 1.352], [5.578, 2.842, 12.458], [1.144, 8.782, 9.272], [9.816, 10.231, 1.118], [14.087, 13.266, 7.607], [9.356, 11.296, 6.352], [6.339, 0.648, 7.678], [8.814, 1.267, 13.115], [4.501, 11.693, 2.914], [0.456, 14.021, 14.103], [1.386, 9.015, 13.838], [10.251, 13.442, 4.271], [4.746, 1.617, 13.878], [8.014, 11.974, 12.411], [3.722, 6.292, 11.956], [7.037, 6.852, 12.66], [7.148, 4.02, 3.764], [3.619, 3.874, 8.877], [10.839, 4.285, 3.553], [4.503, 8.629, 0.61], [3.385, 12.11, 4.575], [10.984, 3.893, 0.057], [11.87, 7.007, 7.684], [0.2, 3.459, 0.364], [12.862, 5.504, 6.679], [14.015, 9.567, 12.788], [12.659, 13.353, 9.066], [12.896, 6.707, 1.859], [5.963, 1.675, 1.417], [0.685, 5.522, 9.598], [7.762, 3.072, 9.907], [7.831, 2.157, 3.992], [4.495, 11.276, 12.719], [5.826, 12.875, 7.17], [13.556, 6.184, 12.644], [9.335, 4.707, 6.855], [1.514, 11.677, 10.677], [11.759, 2.122, 6.042], [9.095, 1.653, 2.387], [0.392, 13.037, 1.724], [4.755, 9.272, 6.536], [4.482, 7.19, 3.645], [1.021, 9.735, 1.756], [11.84, 8.366, 10.877], [6.492, 11.668, 8.736], [10.91, 12.572, 6.043], [0.377, 4.019, 4.243], [13.698, 11.068, 1.599], [11.368, 4.033, 9.848], [11.437, 12.066, 12.224], [9.163, 6.51, 1.542], [5.702, 10.037, 13.847], [2.115, 6.523, 6.33], [12.411, 7.899, 12.706], [3.953, 3.0, 5.158], [14.077, 11.175, 7.268], [5.677, 5.134, 0.946], [2.815, 12.864, 9.515], [12.28, 1.654, 11.835], [0.416, 2.059, 9.046], [11.2, 12.846, 14.093], [8.402, 8.436, 7.122], [3.066, 11.976, 14.038], [9.893, 10.368, 9.553], [2.986, 5.781, 3.09], [3.621, 0.201, 10.49]], "Sb": [[4.663, 3.658, 2.804], [12.63, 1.644, 0.127], [14.073, 0.398, 10.757], [13.1, 1.991, 3.997], [9.392, 4.314, 11.307], [8.056, 3.001, 0.562], [5.849, 6.162, 10.607], [7.95, 8.663, 1.448], [8.363, 7.301, 4.911], [9.747, 10.186, 12.021], [7.082, 1.204, 11.317], [8.757, 12.445, 0.502], [1.818, 3.486, 10.45], [2.806, 6.268, 8.732]]}}, "structure_as_vasp_had_left_it": {"cubic_cell_side_angstrom": 14.085, "positions_angstrom": {"Ge": [[4.988, 6.534, 13.622], [11.221, 4.275, 5.654], [10.929, 6.456, 2.812], [12.711, 5.202, 0.082], [2.06, 2.472, 4.132], [6.244, 8.098, 7.651], [8.547, 12.148, 8.467], [4.08, 7.147, 5.843], [10.335, 5.522, 8.545]], "S": [[2.453, 6.137, 1.247], [8.779, 1.099, 7.292], [2.428, 9.578, 10.277], [5.719, 6.017, 6.932], [10.806, 7.843, 4.52], [2.722, 2.289, 1.99], [8.867, 6.416, 9.923], [5.747, 8.467, 9.765], [11.871, 13.577, 3.262], [2.052, 10.244, 4.756], [0.164, 10.84, 5.232], [0.912, 0.668, 4.735], [7.506, 9.373, 3.737], [9.256, 0.108, 9.075], [4.073, 12.822, 1.297], [5.486, 2.734, 12.422], [1.112, 8.41, 9.446], [10.081, 10.091, 1.206], [0.094, 12.913, 7.689], [9.92, 11.258, 6.859], [6.748, 1.221, 7.175], [8.922, 1.453, 12.79], [4.465, 11.488, 2.852], [0.544, 14.0, 0.002], [1.167, 8.994, 13.653], [10.305, 13.23, 4.407], [4.747, 1.449, 13.827], [7.684, 12.256, 13.407], [3.664, 6.068, 11.91], [6.977, 6.768, 12.55], [7.21, 3.855, 3.74], [3.687, 3.606, 8.748], [10.9, 4.289, 3.439], [4.388, 8.468, 0.556], [3.335, 11.898, 4.49], [10.956, 3.869, 14.054], [11.891, 6.907, 7.742], [0.265, 3.712, 0.104], [12.868, 5.443, 6.676], [13.724, 9.699, 12.707], [12.663, 13.033, 9.053], [12.798, 6.817, 1.655], [6.013, 1.531, 1.373], [0.731, 5.135, 9.635], [7.496, 3.201, 9.863], [7.943, 2.006, 3.865], [4.453, 11.094, 12.603], [6.244, 13.506, 6.306], [13.026, 6.414, 12.237], [9.311, 4.736, 6.686], [1.485, 11.381, 10.671], [11.744, 2.113, 5.911], [9.204, 1.61, 2.229], [0.478, 13.007, 1.75], [4.71, 9.203, 6.45], [4.412, 7.149, 3.638], [0.985, 9.686, 1.657], [11.236, 8.846, 10.962], [6.355, 12.194, 7.893], [11.115, 12.771, 6.271], [0.405, 3.983, 4.156], [13.648, 11.068, 1.64], [11.172, 3.851, 9.736], [10.951, 12.409, 12.245], [9.058, 6.49, 1.587], [5.594, 9.915, 13.812], [2.094, 6.371, 6.347], [12.004, 8.17, 12.641], [3.985, 2.908, 5.13], [0.064, 10.855, 7.282], [5.736, 5.069, 0.991], [2.856, 12.505, 9.543], [12.369, 1.628, 11.766], [0.534, 1.73, 8.993], [11.17, 13.013, 0.099], [8.374, 8.494, 7.126], [3.039, 11.905, 13.899], [8.347, 10.623, 10.02], [3.007, 5.681, 3.06], [3.611, 14.009, 10.512]], "Sb": [[4.705, 3.537, 2.774], [12.72, 1.798, 0.122], [14.059, 0.165, 10.767], [13.069, 1.934, 3.858], [9.251, 4.299, 11.248], [8.041, 2.961, 0.462], [5.764, 6.094, 10.497], [8.026, 8.726, 1.446], [8.371, 7.366, 4.902], [9.258, 10.547, 12.342], [7.037, 1.2, 11.186], [9.018, 12.397, 1.295], [1.976, 3.13, 10.395], [2.801, 5.99, 8.729]]}}, "notes_on_the_results": {"why_null": "Values of youngs_modulus_gpa, bulk_modulus_gpa and shear_modulus_gpa that aren't known to be sound are left out."}, "run_times": ["melt and quench on a learned NEP in LAMMPS, and an anneal on PET-MAD-S 1.6, 6 runs (97 to 103 atoms): 1,165 to 1,526 s each on 4 vCPUs (AMD EPYC).", "r²SCAN+rVV10 relaxation in our DFT code, 6 runs (97 to 103 atoms): 54 to 179 s each on 8 vCPUs (AMD EPYC).", "r²SCAN optical spectrum and HSE06 levels in our DFT code, 6 runs (97 to 103 atoms): 56 to 153 s each on 16 vCPUs (AMD EPYC, Intel Xeon)."]}